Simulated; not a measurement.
{"formula": "Sr2CaP2", "space_group": "Ibam", "property": "point defect", "of": {"defect": "interstitial P"}, "method": {"name": "r²SCAN+rVV10 supercell at one k-point, searched from several starting structures in PBEsol, corrected for its size, and set against HSE06's band edges", "program": "VASP 6.6.1, with our DFT code for the band edges and the permittivity, and pydefect 0.10.1 for the correction"}, "notes": ["Charges from +3 to −3 were calculated, in a supercell of 50 atoms whose images lie 11.9 Å apart. There, at one mean-value k-point, away from Γ, VASP relaxed 23 defect structures with PBEsol, and then, with r²SCAN+rVV10, the best at each charge that the defect held. A relaxation stops, often at its first step in the second functional, once it is predicted to gain under 4 meV more in the first or 8 meV in the second, and that gain is counted. One that runs out of steps may have up to 50 meV left. The size correction (after Kumagai and Oba) uses a static permittivity of 11 to 43 by axis.", "The remaining notes are on the crystal's structure and ground state.", "The gap in r²SCAN+rVV10 is typically 20 to 30% too narrow, by our tests."], "caution": "Some of these results are doubtful; see the notes after them.", "values": {"host_band_gap_eV": 1.96, "stable_charges": [1, -1], "further_charges_may_be_stable": true, "transition_levels": [{"charges": "+1/-1", "above_valence_band_eV": 0.65, "below_conduction_band_eV": 1.31}], "formation_energy_with_fermi_level_at_valence_band_top_eV": {"+3": 1.87, "+2": 1.47, "+1": 1.46, "-1": 2.75, "-2": 4.97, "-3": 7.64}, "formation_energy_with_fermi_level_in_mid_gap_eV": 1.77, "growth_for_these_energies": {"favours_the_defect": "most", "chemical_potentials_from_elements_at_0_K_eV": {"P": -1.69}, "in_equilibrium_with": ["the phases into which the crystal would decompose, in its place", "solid Sr₃P₂ from the Materials Project", "solid Sr₅P₄ (structure by analogy)"]}, "opposite_growth": {"chemical_potentials_from_elements_at_0_K_eV": {"P": -2.57}, "in_equilibrium_with": ["the phases into which the crystal would decompose, in its place", "solid Sr₃P₂ from the Materials Project", "solid Sr₅P₃ (structure by analogy)"], "adds_to_formation_energy_eV": 0.88}}, "structure": {"cell": {"a": 7.665, "b": 11.888, "c": 6.544}, "sites": [["Sr", "8j", 0.1401, 0.3535, 0], ["Ca", "4a", 0, 0, 0.25], ["P", "8j", 0.2471, 0.1105, 0]], "relaxed_in": "r²SCAN+rVV10", "starting_structure": "a calculated one from the Alexandria database"}, "ground_state": {"method": "r²SCAN+rVV10", "program": "our DFT code", "energy_above_hull_meV_per_atom": 49, "magnetic_order": "none"}, "notes_on_the_results": {"notes": ["Aligned by the mean electrostatic potential, HSE06's valence-band top lies 0.29 eV below r²SCAN+rVV10's, and its conduction-band bottom 0.13 eV above r²SCAN+rVV10's, whose gap is 1.54 eV with the supercell's settings. Unless it is said below, a deep level stays put while those edges move, so its depth changes by that edge's shift.", "The level (+1/−1) takes more than one electron at once, but there the charge 0 lies 0.04 eV higher with its hole self-trapped (and its self-interaction taken out), so near that a negative U isn't shown.", "At a charge of −1, it has 1 P at 2.27 Å, and 2 Sr atoms have moved 0.6 to 0.8 Å off their sites. At a charge of +1, it has 2 P at 2.27 Å.", "At a charge of +3 it or the atoms near it can rearrange, but the best such structure that was found misses being stable by 0.41 eV where it comes nearest: it has 2 P at 2.16 Å.", "These energies put the crystal 49 meV per atom above its competing phases of other formulas, so it is taken as level with them, which narrows the chemical potentials' range or fixes them. From its element at 0 K, whatever else that would form, it costs 1.69 eV less.", "The following capture's numbers are only for information, and aren't settled, since one of its two states is never stable. At a charge of 0 the defect can capture an electron from the conduction-band bottom, which frees 1.36 eV. The atoms then move, by 3.9 amu^½ Å in mass-weighted distance, and give 0.42 eV to phonons, so the emission peaks at 0.94 eV. Of that relaxation, 0.14 eV is the correction for the cell's size, mostly for the ions' polarisation beyond it. The motion and its forces are only those within the cell. By the forces that set off that motion, the phonons' mean energy is 23 meV, and so the Huang–Rhys factor is 18. That makes the band 0.23 eV wide at half its height in the cold, and 0.36 eV at 300 K. The two states' parabolas cross 0.52 eV up, which is the classical barrier to capture without light. Any error in HSE06's gap passes into these energies. This capture is at the level (0/−1), 0.60 eV above the valence-band top and 1.36 eV below the conduction-band bottom. That isn't among the levels above, since the state at a charge of 0 misses being stable by 0.04 eV where it comes nearest. In that state the hole traps itself. It is shared by two P, which close from 3.18 to 3.01 Å and hold 34% and 14% of its orbital.", "With the Fermi level at the valence-band top, the formation energy is 2.15 eV at a charge of 0. By these runs that charge is never stable.", "At a charge of −2 and −3, where it isn't stable, the last carriers may be the band's own, which only so small a cell holds near the defect. Only its likeliest places were calculated, so a lower one may have been missed. Only the nearest neighbours are listed, so longer bonds may be left out."], "on_the_method": {"known_error": "This sort of defect wasn't checked systematically, but donors' levels deeper than 0.1 eV were 0.4 eV from measured ones on average, and anion vacancies' 0.6 eV; formation energies were 0.5 eV off for Schottky and Frenkel pairs, nearly all in halides, and a like calculation of neutral oxygen vacancies was 0.8 eV off."}}, "run_times": {"this_property": ["Our DFT code, r²SCAN single point, 2 runs (10 atoms): 6 s (32 k-points) and 10 s (144 k-points) on 4 vCPUs (AMD EPYC).", "Our DFT code, r²SCAN single point with band energies, 3 runs (10 atoms): from 7 s (32 k-points, bands at 4 k-points) to 14 s (32 k-points, bands at 63 k-points) on 4 vCPUs, summing to 33 s.", "Our DFT code, HSE06 single point with band energies (10 atoms, 32 k-points, bands at 1 k-point): 48 s on 16 vCPUs (Intel Xeon).", "Our DFT code, r²SCAN DFPT Γ-point phonons, permittivity and Born charges with their ground state (10 atoms, 48 k-points, further k-points of its own for the field's response): 56 s on 16 vCPUs (AMD EPYC).", "Our DFT code, r²SCAN DFPT Γ-point phonons with their ground state (10 atoms, 240 k-points): 97 s on 16 vCPUs (Intel Xeon).", "pydefect, finite-size charge corrections, 31 runs: 2 to 4 s each on 4 vCPUs, summing to 77 s.", "Its runs, timed or not, include those on the perfect crystal, and any on an element, but not those behind its hull of competing phases."]}}